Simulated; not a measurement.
{"formula": "LiSi2N3", "space_group": "Cmc2_1", "property": "orbital make-up of the electronic states", "method": {"name": "r²SCAN, with Löwdin's projections of the states", "program": "our DFT code", "known_error": "In our tests on 61 crystals, our DFT code and VASP agreed within 0.05 eV on a centre and 1 point on a share nine times in ten, but another choice of orbitals often changes a share by 10 to 60% of itself, and typically moves a centre by 0.1 eV, or by 0.3 for an early metal's d and 0.7 for a metal's p."}, "notes": ["Our DFT code projects the states on free atoms' orbitals, made orthogonal by Löwdin's method, and our own script averages over energy, so counts and shares are approximate.", "A shell's centre is the mean energy of the middle 80% of its filled states, over all its element's atoms, and its marks are the means around their 10% and 90% points. Its count includes its share of the bonds, so a formally empty shell has one too.", "What a shell has below the lowest energy that is counted, as in the 2s bands of N, O and F, is left out, so its count can be short.", "Energies are from the valence-band top, and states are counted down to −12 eV. A shell may have gaps between its marks, so its centre is a mean and needn't be a level. Weight in a distant band can pull a mark far out, and the centre too.", "The shares of the highest filled and the lowest empty state are means over any states that are degenerate with them. Those within 0.3 eV can differ, since a flatter band nearby can outweigh that state.", "The remaining notes are on the crystal's structure and ground state.", "The gap in r²SCAN is typically 20 to 30% too narrow, by our tests."], "caution": "Some of these results are doubtful; see the notes after them.", "structure": {"cell": {"a": 9.206, "b": 5.286, "c": 4.778}, "sites": [["Li", "4a", 0, 0.159, 0], ["Si", "8b", 0.1658, 0.3366, 0.4875], ["N", "4a", 0, 0.2255, 0.5666], ["N", "8b", 0.1981, 0.3606, 0.126]], "relaxed_in": "r²SCAN", "starting_structure": "a calculated one from the Materials Project"}, "values": {"filled_shells": {"Si 3p": {"electrons_per_atom": 1.1, "centre_eV": -4.82, "lower_mark_eV": -7.4, "upper_mark_eV": -2.2}, "N 2p": {"electrons_per_atom": 4.6, "centre_eV": -3.24, "lower_mark_eV": -7.2, "upper_mark_eV": -0.7}}, "shares_within_0.3_eV_of_the_valence_band_top_percent": {"N 2p": 92, "Si 3p": 3, "the rest": 6}, "shares_within_0.3_eV_of_the_conduction_band_bottom_percent": {"Si 3p": 51, "N 2p": 6, "the rest": 43}, "shares_of_the_highest_filled_state_percent": {"N 2p": 92, "Si 3p": 2, "the rest": 6}, "shares_of_the_lowest_empty_state_percent": {"Si 3p": 50, "N 2p": 9, "the rest": 41}}, "ground_state": {"method": "r²SCAN", "program": "our DFT code", "energy_above_hull_meV_per_atom": 0, "magnetic_order": "none"}, "notes_on_the_results": {"notes": ["The rest of the states lies in shells that aren't named, such as most elements' outer s, or in no orbital, as between the atoms. At the conduction-band bottom it is so large that the named shells are a poor description. Most metals' empty p shells aren't projected on, so their neighbours' counts and shares take in part of that weight."]}, "run_times": {"this_property": ["Our DFT code, r²SCAN single point with density of states (12 atoms, 6×6×6 k-mesh, 12×12×12 k-mesh for the density of states): 15 s on 16 vCPUs (AMD EPYC)."]}}